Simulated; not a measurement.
{"property": "capture of carriers at a defect's level", "host": "α-quartz SiO₂", "formula": "SiO2", "space_group": "P3_221", "defect": "C on a site of O next to N on a site of O", "symbol": "C_O–N_O", "level": "(+2/+1)", "method": "Every value is calculated by DFT, and not measured, in our plane-wave PAW DFT code. Each is under its method's name: the screened hybrid HSE06; DD-r²SCAN, which is r²SCAN with a share of 1/ε∞ = 0.417 of unscreened exact exchange; the middle-range hybrid HISS; or plain r²SCAN, whose gap is too narrow. The cell has 144 sites, on r²SCAN's lattice, with one mean-value k-point and smooth cutoffs centred on 510 eV (HSE06 and HISS) and 540 eV (DD-r²SCAN and r²SCAN). Each charge's start came from a search of many sites, shapes and spins in r²SCAN and HSE06, on an earlier build. HSE06 relaxed those starts. To find two states that a downhill path joins, one charge's structure is then given the other charge and relaxed. Each method relaxed both states at those spins, and followed each along the line through the minima, with closed shells kept unpolarised. Lower electronic states were searched for at both minima's structures, and not at the other points. The points take a looser SCF tolerance than the default, which moved a test's energy by under 0.2 meV. Where the carrier leaves its orbital on the defect, the difference of the two curves is extended as a straight line. Levels have Kumagai and Oba's correction (Phys. Rev. B 89, 195205), and count from that method's own band edges. The ions beyond the cell are added, as a second vibration that a point charge displaces, to the relaxation energies, Huang–Rhys factors, light, barriers and cross-sections. Cross-sections follow Alkauskas, Yan and Van de Walle (Phys. Rev. B 90, 075202), on each method's anharmonic curves. All take HSE06's electron–phonon coupling with the bands within 26 meV of the edge, uncorrected for the cell's charge, and a point charge's Sommerfeld factor at HSE06's harmonic mean mass. That analysis is by our own code. There is no spin–orbit coupling, dispersion term, vibrational entropy or narrowing of the gap by vibrations.", "lab_check": {"result": "This kind missed most of the marks that were set before it was compared with measurements. Only its levels passed. The figures are HSE06's, mostly for Si, Ge and GaN, and no gate oxide or silicon nitride was checked.", "levels": "Passed in HSE06 and DD-r²SCAN, and missed in the other two. 55 of 57 were found, and missed by 0.13 eV on average (10% of the gap), and by up to 0.67. DD-r²SCAN's missed by 0.13, HISS's by 0.18 and r²SCAN's by 0.28. Differences within a host missed by 0.14 eV, which is 90% of their mean size, though those over 0.2 eV had the right sign in 93% of pairs. The only three in oxides (Ga₂O₃ and ZnO) were all about 0.4 eV too shallow (34 to 71% of their depth). HSE06's gaps of GaN and AlN are 8% too narrow, and the other hybrids' 5 to 16% too wide. Oxides' gaps may be further off.", "relaxation_energies": "Missed. 20 were too large by 0.17 eV on average (53% of the measured mean), as an offset and not a factor, and the other hybrids' were larger still. In GaN about 0.07 eV of that comes from how the measured ones are defined. Changes within a host were good to 28%, and those over 0.1 eV had the right sign in 96% of pairs. Ten phonon energies were 37% too low, largely as they leave out the ions beyond the cell.", "light": "Missed. All 16 energies were too low, by 0.45 eV on average (17%; DD-r²SCAN's missed by 12% and HISS's by 11%) and by up to 1.3 in ZnO, though changes over 0.2 eV within a host all had the right sign. Ten widths in GaN were within 11% on average, but their order was unreliable.", "cross_sections": "Missed badly. 30 of 44 got a value. The 16 that release under three times their relaxation energy were off by a median factor of 10, and by up to 10⁵. The other 14 were off by a median factor of about 6,000, and by up to 10¹⁰ or more, nearly all too low, as were all 7 at attractive centres.", "barriers": "Missed. The cross-sections' own had a value for only 11, which missed by 0.02 eV on average, or as much as their size. Of the 16 classical barriers on the curves, 8 were under 0.1 eV, and the rest were 0.12 to 2.3 eV. So a high barrier or a small cross-section here doesn't show that the real capture is slow."}, "known_error": "A random sample, of 69 levels of 25 defects, was repeated in HSE06 in a cell about twice as large, at one k-point. In gaps over 2 eV the levels moved by 0.3% of the gap on average, the relaxation energies by 1.5% of their mean and the barriers by 5% of theirs. In narrower gaps those were 1.3%, 7% and 27%, the last mostly in a few cases. Cross-sections typically moved under twofold, but at worst by over 10⁵ (in Ge). By the later, fuller set of those repeats, about one in nine distances between the minima, and one in seven Huang–Rhys factors, moved by 10% or more. Searching 26 crossings in all coordinates changed their barriers by about 20% of their mean, and lowered 5 by over 0.1 eV. In a small cell, VASP's HSE06 repeated 172 sums of the two relaxation energies to 0.3% of their mean in the wider gaps, and to 0.5% in the narrower. In one more it ended in another electronic state, and was 55% higher. A barrier that rests on an extended curve is rough. Searching 61 defects again, with three times the random moves, found a lower state at 7 of their 183 stable charges (4%).", "definitions": "Q is the mass-weighted distance along the straight line from the higher charge's minimum (x = 0) to the lower's (x = 1). A charge's relaxation energy is its energy at the other's structure above its own minimum. Its phonon energy is from the cell's curvature along Q about that minimum, and its Huang–Rhys factor counts the phonons in its relaxation. A barrier on the curves is the least classical energy at which the two states meet, with the carrier at its band's edge. Tunnelling or a crossing off the line can make a real activation energy far lower, and a repulsive centre's field adds to it. Marcus's is (released − λ)²/4λ, for the mean relaxation energy λ, where the two are within twofold. A capture is inverted if it releases more than the final charge's relaxation energy. Light's energies are vertical ones, between the level and that band's edge. They're given where they lie in the gap and both charges keep the carrier on the defect, and don't show that it glows. A width is at half height, for a Gaussian. It takes one vibration along the line for all those in the cell, and so is narrower than they would give wherever soft and stiff ones both take part. A cross-section is for direct capture by many phonons alone, into one final structure, and is the coefficient over √(3kT/m), with the density-of-states mass. It leaves out capture through excited or hydrogen-like states, other vibrations, Auger capture and light, so a real one can be far larger. The carrier is taken to be in its band, though many oxides trap holes by themselves. A host's atom between the sites, with an empty site beside it, has sometimes just swung aside by about 1 Å, with its bonds whole. A small v is a vacancy.", "notes_with_values_in_HSE06_unless_they_name_another_method": ["Some of these results are doubtful; see the notes after them."], "band_gap_eV": {"HSE06": 7.82, "DD-r²SCAN": 10.58, "HISS": 8.97, "r²SCAN": 6.61}, "level_above_valence_band_eV": {"HSE06": 1.02, "DD-r²SCAN": 2.69, "HISS": 1.66, "r²SCAN": 0.26}, "distance_between_the_minima_u½Å": {"HSE06": 7.07, "DD-r²SCAN": 7.5, "HISS": 7.37, "r²SCAN": 7.02}, "longest_move_of_an_atom_Å": {"HSE06": 0.74, "DD-r²SCAN": 0.8, "HISS": 0.78, "r²SCAN": 0.75}, "part_of_each_relaxation_energy_from_ions_beyond_the_cell_eV": 0.33, "states": [{"charge": 2, "net_spin_μB": 1, "structure_in_HSE06": "One Si lies between the sites, with 3 O at 1.55 to 1.79 Å, 1 N at 1.82 Å and 1 Si at 2.46 Å. One C lies between the sites, with 1 N at 1.26 Å and 2 Si at 1.94 to 2.51 Å. One N lies 0.38 Å from a 2-fold site of O, with 1 C at 1.26 Å and 2 Si at 1.82 to 1.87 Å. A 2-fold site of O is empty, 2.65 Å from the Si, 1.47 Å from the C and 2.40 Å from the N. A 4-fold site of Si is empty, 1.12 Å from the Si, 1.46 Å from the C and 1.30 Å from the N. The two empty sites are 1.61 Å apart.", "relaxation_is_a_rough_one_from_an_extended_curve_in": "r²SCAN", "relaxation_energy_eV": {"HSE06": 1.7, "DD-r²SCAN": 1.99, "HISS": 1.94, "r²SCAN": 1.65}, "phonon_energy_meV": {"HSE06": 57, "DD-r²SCAN": 58, "HISS": 58, "r²SCAN": 55}, "Huang_Rhys_factor": {"HSE06": 27.0, "DD-r²SCAN": 31.0, "HISS": 31.0, "r²SCAN": 26.0}}, {"charge": 1, "net_spin_μB": 0, "structure_in_HSE06": "One C lies between the sites, with 1 N at 1.32 Å and 2 Si at 1.77 to 1.90 Å. One N lies 0.33 Å from a 2-fold site of O, with 1 C at 1.32 Å and 2 Si at 1.75 to 1.81 Å. A 2-fold site of O is empty, 1.10 Å from the C and 2.32 Å from the N. Those two atoms are 1.32 Å apart.", "relaxation_energy_eV": {"HSE06": 3.13, "DD-r²SCAN": 3.36, "HISS": 3.29, "r²SCAN": 3.05}, "phonon_energy_meV": {"HSE06": 50, "DD-r²SCAN": 49, "HISS": 49, "r²SCAN": 51}, "Huang_Rhys_factor": {"HSE06": 58.0, "DD-r²SCAN": 65.0, "HISS": 63.0, "r²SCAN": 56.0}}], "electron_capture": {"reaction": "C_O–N_O(+2) + e⁻ → C_O–N_O(+1)", "centre": "attractive", "energy_released_eV": {"HSE06": 6.8, "DD-r²SCAN": 7.89, "HISS": 7.32, "r²SCAN": 6.35}, "barrier_on_the_curves_eV": {"HSE06": "over 2.5", "DD-r²SCAN": "over 2.5", "HISS": "over 2.5", "r²SCAN": "over 2.5"}, "Marcus's_barrier_eV": {"HSE06": 1.99, "DD-r²SCAN": "over 2.5", "HISS": 2.11, "r²SCAN": 1.71}, "emitted_light_eV": {"HSE06": 3.67, "DD-r²SCAN": 4.53, "HISS": 4.02, "r²SCAN": 3.3}, "its_width_at_0_K_eV": {"HSE06": 0.5, "DD-r²SCAN": 0.5, "HISS": 0.5, "r²SCAN": 0.5}, "absorbed_light_that_frees_the_carrier_eV": {"DD-r²SCAN": 9.88}, "doubts_on_the_cross_section": "An attractive centre often captures much faster through its hydrogen-like states.", "direct_multiphonon_cross_section_at_300_K_cm²": {"HSE06": "under 1e-24", "DD-r²SCAN": "under 1e-24", "HISS": "under 1e-24", "r²SCAN": "under 1e-24"}, "in_HSE06": {"coupling_eV_per_u½Å": 0.1, "coupling_taken_at": "C_O–N_O(+1)", "Sommerfeld_factor_at_300_K": 51.0}}, "hole_capture": {"reaction": "C_O–N_O(+1) + h⁺ → C_O–N_O(+2)", "centre": "repulsive", "energy_released_eV": {"HSE06": 1.02, "DD-r²SCAN": 2.69, "HISS": 1.66, "r²SCAN": 0.26}, "barrier_rests_on_an_extended_curve_in": "r²SCAN", "barrier_on_the_curves_eV": {"HISS": 0.03}, "Marcus's_barrier_eV": {"HSE06": 0.2, "DD-r²SCAN": 0.0, "HISS": 0.09, "r²SCAN": 0.46}, "emitted_light_eV": {"DD-r²SCAN": 0.7}, "absorbed_light_that_frees_the_carrier_eV": {"HSE06": 4.15, "DD-r²SCAN": 6.05, "HISS": 4.95, "r²SCAN": 3.31}, "doubts_on_the_cross_section": "In HSE06, DD-r²SCAN and r²SCAN the curves cross close to the minimum at which the coupling was taken, where a coupling that is linear in the move vanishes, so the cross-section may be off tenfold or more, mostly by being too small. A point charge overstates the repulsion of so heavy or weakly screened a carrier.", "direct_multiphonon_cross_section_at_300_K_cm²": {"HSE06": "under 1e-24", "DD-r²SCAN": "under 1e-24", "r²SCAN": "under 1e-24"}, "in_HSE06": {"coupling_eV_per_u½Å": 0.013, "coupling_taken_at": "C_O–N_O(+1)", "Sommerfeld_factor_at_300_K": 4.2e-10}}, "agreement_between_methods": {"the_level_lies": {"in the gap's lower half": "HSE06, DD-r²SCAN, HISS and r²SCAN"}, "the_lower_barrier_on_the_curves_is": {"the hole's": "HSE06, DD-r²SCAN, HISS and r²SCAN"}, "the_electron's_capture_is": {"inverted": "HSE06, DD-r²SCAN, HISS and r²SCAN"}, "the_hole's_capture_is": {"not inverted": "HSE06, HISS and r²SCAN", "inverted": "DD-r²SCAN"}, "range_of_λ_among_the_hybrids_as_percent_of_its_mean": 10}, "atoms_in_HSE06": {"orbital_that_takes_the_carrier": "By Löwdin's projections at x = 0.43 and one k-point, which can make like atoms differ, it has 58% on C1 (mostly p), 15% on Si1 (mostly p) and 8% on N1 (mostly p), and 0% on the half of the atoms that is furthest from the defect.", "bonds_and_near_distances_that_change_most_Å_from_+2_to_+1": ["Si1–O3 1.791 → 3.239", "Si1–C1 2.506 → 1.771", "Si4–Si1 2.461 → 2.960", "Si5–O3 1.800 → 1.624", "Si4–O3 1.774 → 1.604", "Si1–N1 1.825 → 1.754"], "columns": "atom | place at x = 0, in Å from the defect's middle | move to x = 1, in Å | moments at x = 0 and 1, in μB | Bader charges likewise", "nearest_atoms": ["C1 | -0.22 0.16 -1.00 | -0.14 0.25 0.25 | 0.63 0.00 | 0.31 -0.54", "N1 | 0.25 -0.90 -0.50 | -0.10 0.08 -0.21 | 0.08 0.00 | -1.86 -1.74", "Si1 | 0.45 -0.60 1.29 | -0.34 0.52 -0.40 | 0.08 0.00 | 3.24 3.19", "Si2 | -1.28 1.70 -1.50 | -0.08 0.06 -0.12 | 0.06 0.00 | 3.29 3.28", "O1 | -0.98 -0.49 1.86 | 0.01 -0.10 0.04 | 0.01 0.00 | -1.67 -1.67", "O2 | 1.55 0.57 1.24 | 0.00 -0.26 0.15 | 0.01 0.00 | -1.64 -1.67", "O3 | 1.50 -1.41 2.49 | 0.52 -0.33 0.42 | 0.01 0.00 | -1.68 -1.67", "O4 | -1.85 2.60 -0.31 | -0.15 0.11 -0.18 | 0.01 0.00 | -1.67 -1.67", "Si3 | 1.09 -2.31 -1.38 | -0.08 0.08 -0.07 | 0.04 0.00 | 3.31 3.31", "Si4 | 2.65 -0.08 2.27 | -0.01 -0.28 0.14 | 0.00 0.00 | 3.32 3.35", "O5 | -2.45 0.83 -2.14 | -0.09 0.11 -0.18 | 0.01 0.00 | -1.65 -1.66", "Si5 | 0.93 -2.29 3.96 | 0.12 -0.04 0.12 | 0.00 0.00 | 3.33 3.35", "O6 | 2.13 -2.87 4.85 | -0.14 -0.07 0.39 | 0.00 0.00 | -1.66 -1.67"]}, "curves_in_HSE06": {"columns": "x | Q in u½Å | the cell's energy in eV above its own minimum, of C_O–N_O(+2) | of C_O–N_O(+1). Brackets mark a point that the curve leaves out, as one charge's electrons are changing their state there or before it, and a dash one that wasn't obtained.", "points": ["-0.28 | -1.98 | 2.678 | 5.933", "-0.23 | -1.59 | 1.455 | 4.643", "-0.16 | -1.14 | 0.615 | 3.713", "-0.13 | -0.94 | 0.383 | 3.435", "0.00 | 0.00 | 0.000 | 2.795", "0.14 | 1.01 | 0.200 | 2.629", "0.29 | 2.02 | 0.533 | 2.495", "0.43 | 3.03 | 0.775 | 2.168", "0.57 | 4.04 | 0.867 | 1.596", "0.71 | 5.05 | 0.885 | 0.886", "0.86 | 6.06 | 0.993 | 0.266", "1.00 | 7.07 | 1.370 | 0.000", "1.11 | 7.84 | (1.899) | 0.197", "1.19 | 8.39 | (2.453) | 0.622", "1.27 | 9.00 | – | 1.424", "1.36 | 9.60 | – | 2.627"]}, "host_crystal": {"primitive_cell_Å": ["4.9192 0.0000 0.0000", "-2.4596 4.2602 0.0000", "0.0000 0.0000 5.4160"], "supercell_matrix": [[-2, 1, 0], [-2, -3, 0], [2, 1, 2]], "nearest_image_Å": 13, "means_over_directions_in_r²SCAN": {"optical_permittivity": 2.4, "static_permittivity": 4.5, "mean_longitudinal_optical_phonon_meV": 124}, "masses_of_one_band_and_valley_in_HSE06": {"electron": {"density_of_states": 0.49, "harmonic_mean": 0.49}, "hole": {"density_of_states": 4.2, "harmonic_mean": 3.0}}}, "notes_on_the_results": {"notes_with_values_in_HSE06_unless_they_name_another_method": ["In C_O–N_O(+2), C has left its site.", "C_O–N_O(+2) is never the lowest charge (a negative U), by at least 0.75 eV: +3 and +1 are equal at 1.13 eV from the valence band's edge.", "This C_O–N_O(+1) lies 0.64 eV above the lowest that was found at that charge, and so is metastable. The level between the two charges' lowest states is at 0.38 eV from the valence band's edge.", "In C_O–N_O(+1), C has left its site.", "At the other charge's structure C_O–N_O(+1) has a lower electronic state than the one whose values are given: by 0.06 eV in DD-r²SCAN (net spin 0 μB).", "In HSE06, DD-r²SCAN, HISS and r²SCAN an atom moves by over 0.6 Å, so one straight vibration describes the change only roughly.", "In r²SCAN the carrier changes its orbital on the defect between the minima. The curves keep to one orbital, so barriers beyond that change are less sure.", "A level that involves a strongly relaxed state can depend on the cell. "]}, "run_times": ["HSE06 relaxation and search for lower electronic states in our DFT code, 4 runs (144 atoms): 19 to 24 s each on one H100.", "HSE06 in our DFT code: both charges' relaxations, the points of both curves, and the searches for lower electronic states (144 atoms): 142 s on one H100.", "HSE06 relaxation of the perfect supercell, and band edges in the primitive cell, in our DFT code (144 atoms): 15 s on one H200.", "HSE06 electron–phonon couplings with the band edges in our DFT code (144 atoms): 102 s on one H100.", "DD-r²SCAN in our DFT code: both charges' relaxations, the points of both curves, and the searches for lower electronic states (144 atoms): 292 s on one H100.", "DD-r²SCAN relaxation of the perfect supercell, and band edges in the primitive cell, in our DFT code (144 atoms): 14 s on one H200.", "HISS in our DFT code: both charges' relaxations, the points of both curves, and the searches for lower electronic states (144 atoms): 238 s on one H100.", "HISS relaxation of the perfect supercell, and band edges in the primitive cell, in our DFT code (144 atoms): 24 s on one H200.", "r²SCAN in our DFT code: both charges' relaxations, the points of both curves, and the searches for lower electronic states (144 atoms): 900 s on 32 vCPUs (AMD EPYC 9755).", "r²SCAN relaxation of the perfect supercell, and band edges in the primitive cell, in our DFT code (144 atoms): 10 s on 32 vCPUs (AMD EPYC)."]}